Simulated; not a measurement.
{"formula": "SiC", "space_group": "P6_3mc", "property": "core-level shift in X-ray photoemission", "of": {"line": "C 1s", "reference": "graphite, in space group 194"}, "method": {"name": "r²SCAN without spin–orbit coupling, with a core electron taken out of one atom in a supercell of 288 atoms, and the valence electrons relaxed (ΔSCF). Our own script subtracts the reference crystal's result", "program": "VASP 6.6.1, with our DFT code and pydefect 0.10.1 for a charged supercell's images", "known_error": "In our tests on 31 lines of mostly covalent crystals with a gap and no oxygen or halogen, it missed the measured shifts by 0.3 eV on average, usually too high, and by about 0.9 in diamond, AlN and ZnS, while in ionic oxides most shifts were about 1 eV too high."}, "notes": ["The hole leaves the supercell charged. The screening part includes a correction of −0.11 eV for its periodic images, with the electrons' permittivity of 6.5 to 6.8 that our DFT code gives in r²SCAN.", "Counted from the valence band's top, as the known error's measurements of such crystals are too, a shift tells as much of that top as of the atom's charge. Counted from the Fermi level, as most spectra are, the line would lie higher by up to that top's real distance from the conduction band. The top is r²SCAN's, whose error differs between kinds of state, so a small shift between two crystals with unlike tops may be the functional's.", "The sites of C are numbered as the structure lists them, and a value without a site is the mean over its atoms.", "A positive shift is a higher binding energy than the reference's. The initial-state part is from the level's depth in the ground state, and the screening part is positive where the hole is screened less well than in the reference. Satellites, vibrations and surfaces are left out.", "The level's depth is from the crystal's own cell, and the screening part from two runs of the supercell with the same settings, with the hole and without. There the hole's atom is a species of its own, and the others may have softer PAW files.", "The reference was calculated at its measured structure.", "The remaining notes are on the crystal's structure and ground state.", "The gap in r²SCAN is typically 20 to 30% too narrow, by our tests."], "values": {"binding_energy_from_the_valence_band_top_eV": 281.58, "binding_energy_shift_eV": -2.82, "initial_state_part_eV": -2.68, "screening_part_eV": -0.14, "binding_energy_from_the_valence_band_top_by_site_eV": {"C1": 281.64, "C2": 281.61, "C3": 281.56, "C4": 281.57, "C5": 281.62, "C6": 281.57, "C7": 281.54, "C8": 281.56}, "binding_energy_shift_by_site_eV": {"C1": -2.76, "C2": -2.79, "C3": -2.84, "C4": -2.83, "C5": -2.77, "C6": -2.83, "C7": -2.86, "C8": -2.84}, "initial_state_part_by_site_eV": {"C1": -2.62, "C2": -2.65, "C3": -2.7, "C4": -2.7, "C5": -2.63, "C6": -2.69, "C7": -2.72, "C8": -2.71}, "screening_part_by_site_eV": {"C1": -0.14, "C2": -0.14, "C3": -0.14, "C4": -0.13, "C5": -0.14, "C6": -0.14, "C7": -0.14, "C8": -0.13}, "counted_from": "the valence band's top", "reference_counted_from": "the Fermi level"}, "structure": {"cell": {"a": 3.078, "c": 40.289}, "sites": [["Si", "2a", 0, 0, 0], ["Si", "2a", 0, 0, 0.125], ["Si", "2a", 0, 0, 0.2501], ["Si", "2b", "1/3", "2/3", 0.0625], ["Si", "2b", "1/3", "2/3", 0.3125], ["Si", "2b", "1/3", "2/3", 0.4376], ["Si", "2b", "1/3", "2/3", 0.6876], ["Si", "2b", "1/3", "2/3", 0.8751], ["C", "2a", 0, 0, 0.0469], ["C", "2a", 0, 0, 0.1719], ["C", "2a", 0, 0, 0.297], ["C", "2b", "1/3", "2/3", 0.1095], ["C", "2b", "1/3", "2/3", 0.3594], ["C", "2b", "1/3", "2/3", 0.4844], ["C", "2b", "1/3", "2/3", 0.7346], ["C", "2b", "1/3", "2/3", 0.9221]], "relaxed_in": "r²SCAN", "starting_structure": "a calculated one from the Materials Project"}, "ground_state": {"method": "r²SCAN", "program": "our DFT code", "energy_above_hull_meV_per_atom": 0, "magnetic_order": "none"}, "run_times": {"this_property": ["Our DFT code, r²SCAN DFPT permittivity and Born charges with their ground state (32 atoms, 100 k-points, further k-points of its own for the field's response): 26 s on 16 vCPUs (AMD EPYC).", "pydefect, image-charge correction: 2 s on 4 vCPUs (AMD EPYC).", "Its runs, timed or not, include those on its reference."]}}